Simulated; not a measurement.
{"formula": "CaPd5Au6", "space_group": "Cmmm", "property": "orbital make-up of the electronic states", "method": {"name": "r²SCAN, with Löwdin's projections of the states", "program": "our DFT code", "known_error": "In our tests on 61 crystals, our DFT code and VASP agreed within 0.05 eV on a centre and 1 point on a share nine times in ten, but another choice of orbitals often changes a share by 10 to 60% of itself, and typically moves a centre by 0.1 eV, or by 0.3 for an early metal's d and 0.7 for a metal's p."}, "notes": ["Our DFT code projects the states on free atoms' orbitals, made orthogonal by Löwdin's method, and our own script averages over energy, so counts and shares are approximate.", "A shell's centre is the mean energy of the middle 80% of its filled states, over all its element's atoms, and its marks are the means around their 10% and 90% points. Its count includes its share of the bonds, so a formally empty shell has one too.", "Energies are from the Fermi level, and states are counted down to −12 eV. A shell may have gaps between its marks, so its centre is a mean and needn't be a level. Weight in a distant band can pull a mark far out, and the centre too.", "Densities of states are of both spins, and are converged to about 5%, except beside narrow peaks and in dips. Those at the Fermi level are averaged over about 0.1 eV, so beside a steep edge they take in its tail.", "The rest of the states lies in shells that aren't named, such as most elements' outer s, or in no orbital, as between the atoms. Most metals' empty p shells aren't projected on, so their neighbours' counts and shares take in part of that weight.", "The empty d shell of Ca is projected on for the shares, and not for the counts.", "The d shell of Ca is wide enough to take in part of the neighbours' states, so its weight at the Fermi level can be too high.", "These states are calculated without spin–orbit coupling, which would split Au 5d."], "values": {"filled_shells": {"Pd 4d": {"electrons_per_atom": 9.5, "centre_eV": -2.11, "lower_mark_eV": -4.8, "upper_mark_eV": -0.8}, "Au 5d": {"electrons_per_atom": 9.7, "centre_eV": -4.21, "lower_mark_eV": -5.7, "upper_mark_eV": -1.8}}, "states_at_the_fermi_level_per_eV_per_atom": 0.35, "mean_states_per_eV_per_atom_in_ranges_from_the_fermi_level": {"−1.5 to 0 eV": 1.35, "−0.3 to 0 eV": 0.38, "0 to 0.3 eV": 0.34, "0 to 1.5 eV": 0.29}, "shares_at_the_fermi_level_percent": {"Pd 4d": 44, "Au 5d": 15, "Ca 3d": 3, "the rest": 38}, "states_at_the_fermi_level_per_eV_per_atom_of_its_element": {"Ca 3d": 0.13, "Pd 4d": 0.37, "Au 5d": 0.1}}, "structure": {"cell": {"a": 4.136, "b": 12.285, "c": 7.984}, "sites": [["Ca", "2a", 0, 0, 0], ["Pd", "2d", 0, 0, 0.5], ["Pd", "4i", 0, 0.3312, 0], ["Pd", "4j", 0, 0.3355, 0.5], ["Au", "4l", 0, 0.5, 0.2605], ["Au", "8n", 0, 0.1696, 0.2573]], "relaxed_in": "r²SCAN", "starting_structure": "a calculated one from the Alexandria database"}, "ground_state": {"method": "r²SCAN", "program": "our DFT code", "energy_above_hull_meV_per_atom": 27, "magnetic_order": "none"}, "notes_on_the_results": {"notes": ["Within 1.5 eV of the Fermi level the density of states, per eV and atom and averaged over about 0.1 eV, is highest (2.23) at −1.30 eV. It stays above half of that from −2.93 to −0.58 eV, which reaches beyond those 1.5 eV. Within 1.5 eV of the Fermi level it is lowest (0.24) at +0.75 eV."]}, "run_times": {"this_property": ["Our DFT code, r²SCAN single point with density of states, 2 runs (12 atoms, 405 k-points, 2,601-point k-mesh for the density of states): 48 to 59 s each on 16 vCPUs (AMD EPYC).", "Of these, the runs added for the analysis of the shells (methods run: r²SCAN) used 16 vCPU-minutes.", "Of these, the runs added for the analysis of the Fermi level (methods run: r²SCAN) used 13 vCPU-minutes.", "A calculation may also rest on runs that weren't added for it."]}}